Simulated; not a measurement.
{"formula": "C24H24N2O2", "space_group": "P-1", "property": "effective masses", "method": {"name": "r²SCAN+rVV10 without spin–orbit coupling or phonons, as the bare bands' conductivity masses, averaged over each edge's carriers at 300 K", "program": "The DFT code and BoltzTraP2 26.3.1"}, "notes": ["A carrier's mass is the harmonic mean over directions.", "The distance to the next band is the least at one k-point, among the states within 0.1 eV of the edge.", "Values are capped at 50 mₑ. A heavier mass is only rough, and the interpolation's noise can make it far too light.", "Coordinates of k are in the reciprocal axes of the conventional cell.", "The remaining notes are on the crystal's structure and ground state.", "In a crystal of molecules, the gap in r²SCAN+rVV10 was typically 35 to 45% narrower than by G₀W₀ in our tests."], "values": {"electron_mass_mₑ": 6.4, "electron_masses_by_direction_mₑ": {"along a": 2.3, "at 11° from [01−1]": 30, "at 14° from [111]": "over 50"}, "electron_density_of_states_mass_mₑ": 8.2, "effective_density_of_conduction_states_at_300_K_per_cm3": 5.8e+20, "conduction_bottom_at": "zone-boundary point k = (0.5, 0, −0.5)", "distance_to_the_next_conduction_band_eV": 0.89, "hole_mass_mₑ": 4.6, "hole_masses_by_direction_mₑ": {"at 16° from [101]": 2.5, "at 29° from [10−1]": 5.2, "at 22° from the normal to the ac plane": 14}, "hole_density_of_states_mass_mₑ": 4.3, "effective_density_of_valence_states_at_300_K_per_cm3": 2.2e+20, "valence_top_at": "zone-boundary point k = (0, 0, 0.5)", "distance_to_the_next_valence_band_eV": 0.04}, "structure": {"cell": {"a": 5.167, "b": 9.64, "c": 9.692, "alpha": 98.15, "beta": 98.23, "gamma": 101.78}, "sites": [["C", "2i", 0.0312, 0.0777, 0.3901], ["C", "2i", 0.0783, 0.1575, 0.2715], ["C", "2i", 0.1192, 0.6495, 0.3571], ["C", "2i", 0.1225, 0.7217, 0.9087], ["C", "2i", 0.1411, 0.7324, 0.2513], ["C", "2i", 0.2176, 0.0105, 0.6067], ["C", "2i", 0.2481, 0.0876, 0.4976], ["C", "2i", 0.271, 0.5468, 0.3691], ["C", "2i", 0.3163, 0.7151, 0.1566], ["C", "2i", 0.3311, 0.8013, 0.0393], ["C", "2i", 0.4456, 0.5281, 0.2749], ["C", "2i", 0.4678, 0.6117, 0.1697], ["H", "2i", -0.0172, 0.6659, 0.4297], ["H", "2i", 0.0212, 0.8119, 0.2425], ["H", "2i", 0.0801, 0.2916, 0.0676], ["H", "2i", 0.155, 0.6137, 0.8774], ["H", "2i", 0.2545, 0.4818, 0.4513], ["H", "2i", 0.3096, 0.8166, 0.7542], ["H", "2i", 0.2917, 0.9074, 0.0724], ["H", "2i", 0.388, 0.0211, 0.6901], ["H", "2i", 0.4402, 0.1572, 0.4958], ["H", "2i", 0.3935, 0.4022, 0.9025], ["H", "2i", 0.4373, 0.5526, 0.7167], ["H", "2i", 0.4692, 0.182, 0.9897], ["O", "2i", 0.301, 0.1797, 0.2345], ["N", "2i", 0.1327, 0.7979, 0.7904]], "relaxed_in": "r²SCAN+rVV10", "starting_structure": "a measured one from the Crystallography Open Database"}, "ground_state": {"method": "r²SCAN+rVV10", "program": "dft", "energy_above_hull_meV_per_atom": 139, "magnetic_order": "none"}, "notes_on_the_results": {"notes": ["Electrons, whose edge lies at the zone-boundary point k = (0.5, 0, −0.5): 2.31 mₑ along a, 30.3 at 11° from [01−1] and 250 at 14° from [111], with a harmonic mean of 6.37. Their density-of-states mass, with all bands and valleys, is 8.16 mₑ. At the edge's own wavevector, the next band lies 1.14 eV higher. Among the states within 0.1 eV of the edge, that vertical distance falls to about 0.89 eV.", "The remaining notes are on the crystal's structure and ground state.", "Its volume ends 5% smaller than in the measured structure from which it began. The calculation leaves out thermal and zero-point expansion."], "on_the_method": {"known_error": "We have no test on crystals of molecules or on bands as narrow as its electrons' and holes', whose masses depend strongly on the functional, and whose real carriers often hop as small polarons."}}, "run_times": {"this_property": ["r²SCAN+rVV10 single point with band energies, 6 runs (52 atoms, 20 k-points): from 8 s (bands at 1 k-point) to 30 s (bands at 320 k-points) on 16 vCPUs (AMD EPYC), summing to 1.8 min.", "BoltzTraP2, band interpolation and Boltzmann transport (52 atoms, 7 bands, 374 irreducible k-points): 5 s on 4 vCPUs (AMD EPYC).", "Together these used 29 vCPU-minutes."]}}